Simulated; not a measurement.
{"formula": "Ba3Sn2Sb4", "space_group": "C2/c", "property": "Mössbauer parameters", "of": {"nucleus": "121Sb"}, "method": {"name": "r²SCAN+rVV10", "program": "dft", "known_error": "In our tests its isomer shifts missed 16 measured ones by 0.5 mm/s on average, and its quadrupole couplings missed 83 measured ones of various elements, three of them Sb's, by 10% in the median."}, "notes": ["The parameters are for atoms at rest. Velocities are for the γ ray of 37.13 keV. The coupling is eQVzz, for the ground level's tabulated quadrupole moment Q of −543 mb (Stone, IAEA, INDC(NDS)-0833, 2021). A site's number counts its element's sites in the structure's order.", "The isomer shift is against InSb, from the density at the nucleus by a straight line that is fitted to the measured shifts of 16 sites. In our tests that line put InSb itself at +0.47 mm/s, and not at zero. How well it ranks similar crystals hasn't been tested.", "Spin–orbit coupling is left out, which can move the gradients at and beside Sn and Sb. In our tests it moved some heavy elements' by next to nothing, and Bi's in Bi₂Se₃ by over half."], "caution": "The crystal's structure or ground state is in some doubt; see the notes after the results.", "structure": {"cell": {"a": 10.497, "b": 19.162, "c": 8.295, "beta": 122.04}, "sites": [["Ba", "4e", 0, 0.0656, 0.25], ["Ba", "4e", 0, 0.3169, 0.25], ["Ba", "4e", 0, 0.5626, 0.25], ["Sn", "8f", 0.1581, 0.1754, 0.8454], ["Sb", "8f", 0.2458, 0.4428, 0.2522], ["Sb", "8f", 0.2459, 0.3053, 0.7615]], "relaxed_in": "r²SCAN+rVV10", "starting_structure": "a guess, made by putting other elements into another crystal's structure, and relaxing or resizing it with learned potentials"}, "values": {"sites": {"Sb1": {"isomer_shift_mm_per_s": 0.39, "quadrupole_coupling_mm_per_s": -14.96, "Vzz_1e21_V_per_m2": 34.1, "asymmetry": 0.03, "Vzz_axis": "towards a neighbouring Sn"}, "Sb2": {"isomer_shift_mm_per_s": 0.12, "quadrupole_coupling_mm_per_s": 13.75, "Vzz_1e21_V_per_m2": -31.4, "asymmetry": 0.17, "Vzz_axis": "at 89° to its shortest bond (to Sn)"}}, "mean_isomer_shift_mm_per_s": 0.26}, "ground_state": {"method": "r²SCAN+rVV10", "program": "dft", "energy_above_hull_meV_per_atom": 5, "magnetic_order": "none"}, "notes_on_the_results": {"notes": ["By Löwdin's projections, Sb1's valence shell holds 1.56 s and 3.86 p electrons, of which the p orbital along the axis of Vzz holds 1.02 electrons, and the two across it 1.42 each on average; Sb2's valence shell holds 1.59 s and 3.74 p electrons, of which the p orbital along the axis of Vzz holds 1.49 electrons, and the two across it 1.12 each on average. These counts move charge from anions to cations, so they compare only between sites with like neighbours, and to about 0.03 electron. In our tests such counts followed large changes of a gradient, but not always those of about 10%. In a few test crystals an s electron was worth about −19 mm/s of shift, and a p electron +1.", "The remaining notes are on the crystal's structure and ground state.", "Learned potentials relaxed some other structures of this formula and put them higher, and DFT didn't calculate them, so one may still be lower.", "In r²SCAN+rVV10, a gap as narrow as this crystal's is often half the real one, or less."]}, "run_times": {"this_property": ["r²SCAN+rVV10 single point with electric field gradients (18 atoms, 60 k-points): 20 s on 16 vCPUs (AMD EPYC).", "r²SCAN+rVV10 single point (18 atoms, 60 k-points): 27 s on 16 vCPUs (AMD EPYC).", "Together these used 13 vCPU-minutes."]}}